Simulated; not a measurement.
{"material": "amorphous Mg₀.₆Al₀.₄O₀.₈₇N₀.₂₂ on 4H-SiC", "family": "amorphous insulators on GaN and silicon carbide", "design": {"channel": "4H-SiC", "host": "Mg", "guest": "Al", "share": 0.4, "nitrogen": 0.2}, "what": "one cell of amorphous Mg₀.₆Al₀.₄O₀.₈₇N₀.₂₂", "formula": "Al26Mg39N14O57", "method": "Quenched from the melt with the learned potential PET-MAD, which also gave the vibrations, and relaxed with its cell in r²SCAN (our DFT code). The gap with vibrations is from one snapshot, so its difference from the gap at rest is noisy. A gap is at Γ. It passes over one filled level for every 20 anions, and up to as many empty ones that are spread over fewer than ten atoms. The optical permittivity is from r²SCAN in VASP.", "check_against_measurements": {"summary": "Barriers for holes were compared with 18 photoemission values from three groups, mostly of simple oxides on GaN. A change of insulator within one group's values was 0.63 eV off, against 1.03 eV for predicting no change, but among the metal oxides alone it was hardly better than predicting no change. Barriers for electrons failed the same check (1.6 eV off, no better than no change), and oxynitrides, the interface's own dipole and the other properties are unchecked.", "properties": {"barrier for holes": {"bar": "missed, with an error in a change of 0.63 eV, where 0.5 was allowed and predicting no change gives 1.03", "least_change_taken_as_resolved": "0.65 eV"}}, "failed": {"barrier for electrons": "an error in a change of 1.63 eV, against a bar of 0.50 and 1.60 for predicting no change"}}, "known_limit": "Against 12 measured cases on GaN and SiC, ten of this method's conduction edges were within about 0.8 eV, as often high as low. MgO's was about 3 eV too low, and that of an oxide of Al and Ti 1.5 eV too high. So a change in the barrier for electrons between insulators was no better than predicting none.", "caveats": ["By our own rule, a cell is partly crystallised if its cations' strongest Bragg peak is over half a perfect crystal's. Glassy ones have 0.15 to 0.4 of it, and some lie between.", "The hybrid's gaps of these glasses can miss those of real films by about 2 eV either way. Silica's is 9.9 eV against a measured 8.9 (Afanas'ev and Stesmans, 2000), and MgO's barriers on GaN are 2.3 eV for holes and 0.1 for electrons, against a measured 1.2 and 2.8 (Supardan and colleagues, 2019)."], "quench_ps": 14.1, "partly_crystallised": false, "density_g_cm3": 2.843, "optical_permittivity_zz": 3.035, "gap_ev": {"r2scan": 3.11, "hse06": 3.912, "dielectric_dependent_pbe0": 5.297, "dielectric_dependent_pbe0_with_vibrations": 5.073}, "cations": {"Al": {"anions_around": 4.038, "median_bond_angstrom": 1.804}, "Mg": {"anions_around": 4.436, "median_bond_angstrom": 2.047}}, "largest_force_left_ev_angstrom": 0.03, "structure_from_learned_potential": {"lattice_angstrom": [[11.73, 0.0, 0.0], [0.0, 11.73, 0.0], [0.0, 0.0, 11.73]], "sites_fractional": [["O", 0.1805, 0.7409, 0.2707], ["Al", 0.0375, 0.9379, 0.6425], ["O", 0.8242, 0.1267, 0.7685], ["O", 0.1611, 0.9633, 0.3459], ["Al", 0.2717, 0.8503, 0.3388], ["O", 0.3884, 0.3419, 0.4757], ["Al", 0.5223, 0.5351, 0.0506], ["Al", 0.9093, 0.0807, 0.2623], ["Mg", 0.8222, 0.3447, 0.2975], ["O", 0.599, 0.7036, 0.5949], ["Mg", 0.1458, 0.5968, 0.368], ["N", 0.9978, 0.1392, 0.961], ["O", 0.9667, 0.6951, 0.3779], ["O", 0.7568, 0.8732, 0.5693], ["Mg", 0.8109, 0.4744, 0.605], ["O", 0.5996, 0.1591, 0.6787], ["Mg", 0.4158, 0.5156, 0.827], ["Mg", 0.5222, 0.7338, 0.4381], ["Mg", 0.4866, 0.9897, 0.8739], ["O", 0.0032, 0.5896, 0.7201], ["Al", 0.9367, 0.5649, 0.2979], ["O", 0.9605, 0.0163, 0.5354], ["Al", 0.9146, 0.831, 0.0075], ["O", 0.4175, 0.3669, 0.7292], ["Mg", 0.6311, 0.117, 0.3585], ["O", 0.2153, 0.0233, 0.0316], ["Mg", 0.3265, 0.8817, 0.6151], ["O", 0.8219, 0.6393, 0.5622], ["Al", 0.9513, 0.4843, 0.0695], ["O", 0.2274, 0.5137, 0.0999], ["N", 0.4216, 0.1588, 0.9], ["N", 0.2217, 0.2834, 0.9717], ["Al", 0.3477, 0.4056, 0.6054], ["Mg", 0.6303, 0.6097, 0.24], ["O", 0.6387, 0.5684, 0.9599], ["Mg", 0.259, 0.7015, 0.8537], ["Mg", 0.1566, 0.546, 0.6905], ["Al", 0.3719, 0.2502, 0.3587], ["Mg", 0.6758, 0.1726, 0.8367], ["O", 0.2594, 0.1941, 0.7024], ["Al", 0.4169, 0.7419, 0.0052], ["Mg", 0.6711, 0.2639, 0.5516], ["O", 0.976, 0.8086, 0.6498], ["Mg", 0.5575, 0.7304, 0.7749], ["Al", 0.5726, 0.3291, 0.2302], ["Mg", 0.435, 0.1516, 0.7132], ["O", 0.5876, 0.2275, 0.1224], ["O", 0.0564, 0.0166, 0.7673], ["O", 0.8166, 0.4304, 0.7633], ["O", 0.4428, 0.4352, 0.974], ["N", 0.3959, 0.5489, 0.5573], ["Al", 0.0746, 0.2695, 0.9131], ["O", 0.6675, 0.3201, 0.9154], ["O", 0.8357, 0.3086, 0.5696], ["O", 0.5585, 0.5583, 0.7526], ["Mg", 0.7308, 0.4203, 0.0379], ["O", 0.1559, 0.6247, 0.5302], ["Al", 0.31, 0.1557, 0.0108], ["Mg", 0.8769, 0.2814, 0.7284], ["Al", 0.4468, 0.0452, 0.2316], ["Mg", 0.2058, 0.0951, 0.2386], ["Mg", 0.2224, 0.0396, 0.7452], ["O", 0.8449, 0.5426, 0.9789], ["Mg", 0.9946, 0.6709, 0.5601], ["O", 0.0813, 0.2126, 0.5226], ["O", 0.2401, 0.5266, 0.8458], ["O", 0.1991, 0.4016, 0.6214], ["O", 0.6088, 0.4571, 0.1526], ["Mg", 0.122, 0.0552, 0.4763], ["O", 0.0173, 0.8906, 0.1024], ["Mg", 0.5177, 0.2829, 0.9798], ["O", 0.6556, 0.0573, 0.9603], ["Al", 0.4074, 0.4874, 0.4028], ["Mg", 0.6749, 0.007, 0.6529], ["O", 0.5361, 0.5629, 0.3772], ["N", 0.5999, 0.9999, 0.2138], ["N", 0.0377, 0.4164, 0.962], ["Mg", 0.9482, 0.7342, 0.7902], ["O", 0.3538, 0.1413, 0.1551], ["Al", 0.7454, 0.7407, 0.6419], ["O", 0.6109, 0.8981, 0.7822], ["Mg", 0.7172, 0.9084, 0.913], ["O", 0.2913, 0.5296, 0.3197], ["O", 0.9268, 0.2125, 0.3418], ["N", 0.7869, 0.5349, 0.3207], ["O", 0.1797, 0.961, 0.5971], ["O", 0.0423, 0.1057, 0.1857], ["N", 0.4802, 0.666, 0.1282], ["O", 0.4507, 0.124, 0.3629], ["O", 0.866, 0.3708, 0.1325], ["Mg", 0.9428, 0.4977, 0.8416], ["O", 0.429, 0.6864, 0.8708], ["Mg", 0.6621, 0.4582, 0.4085], ["N", 0.8737, 0.9391, 0.3226], ["Al", 0.6627, 0.097, 0.1052], ["Al", 0.0631, 0.0308, 0.0554], ["Mg", 0.1022, 0.7053, 0.0802], ["O", 0.2243, 0.2513, 0.3157], ["O", 0.6437, 0.4448, 0.57], ["O", 0.7658, 0.7127, 0.7971], ["Al", 0.7554, 0.6633, 0.9557], ["O", 0.0418, 0.2793, 0.7623], ["O", 0.6482, 0.7651, 0.3151], ["O", 0.8839, 0.925, 0.8924], ["O", 0.9929, 0.5953, 0.1603], ["O", 0.739, 0.0849, 0.4903], ["Mg", 0.3208, 0.2894, 0.8335], ["Al", 0.5475, 0.5554, 0.6069], ["Al", 0.8308, 0.9624, 0.472], ["O", 0.3821, 0.9872, 0.7307], ["Mg", 0.3052, 0.6405, 0.1825], ["O", 0.8077, 0.1158, 0.1538], ["Al", 0.9346, 0.0579, 0.8441], ["Al", 0.2966, 0.6742, 0.5534], ["Al", 0.3021, 0.9017, 0.0759], ["N", 0.3547, 0.7922, 0.4625], ["N", 0.3594, 0.9134, 0.2241], ["N", 0.2594, 0.7583, 0.0269], ["Mg", 0.2686, 0.3977, 0.2098], ["Al", 0.1401, 0.2682, 0.6489], ["Mg", 0.0283, 0.8432, 0.2953], ["N", 0.7657, 0.7924, 0.0475], ["Mg", 0.6647, 0.4564, 0.8198], ["N", 0.6585, 0.2936, 0.3555], ["Mg", 0.9052, 0.1782, 0.5051], ["Mg", 0.7908, 0.6943, 0.4034], ["Mg", 0.0754, 0.3058, 0.3816], ["O", 0.0357, 0.4622, 0.3483], ["Al", 0.1945, 0.4468, 0.9721], ["Mg", 0.9171, 0.2209, 0.0862], ["O", 0.4274, 0.3578, 0.2649], ["Mg", 0.7427, 0.8785, 0.2175], ["Mg", 0.5199, 0.8351, 0.1899], ["O", 0.2749, 0.7332, 0.6916], ["O", 0.9989, 0.7229, 0.945], ["O", 0.4445, 0.8927, 0.0078]]}, "structure_after_r2scan": {"lattice_angstrom": [[11.783, -0.014, -0.066], [-0.014, 11.501, 0.193], [-0.066, 0.193, 11.888]], "sites_fractional": [["O", 0.1815, 0.7424, 0.2691], ["Al", 0.0393, 0.9408, 0.6417], ["O", 0.8223, 0.1206, 0.7648], ["O", 0.1615, 0.9647, 0.3458], ["Al", 0.2724, 0.8511, 0.3388], ["O", 0.3847, 0.3365, 0.4794], ["Al", 0.5227, 0.5367, 0.0517], ["Al", 0.9092, 0.0819, 0.2636], ["Mg", 0.8179, 0.3448, 0.2949], ["O", 0.6007, 0.7034, 0.5928], ["Mg", 0.1463, 0.5982, 0.3687], ["N", 0.9931, 0.1364, 0.9586], ["O", 0.969, 0.6932, 0.3742], ["O", 0.7584, 0.8773, 0.578], ["Mg", 0.8083, 0.4735, 0.6031], ["O", 0.6012, 0.1612, 0.6813], ["Mg", 0.4163, 0.5148, 0.8303], ["Mg", 0.5228, 0.7328, 0.4362], ["Mg", 0.4837, 0.9887, 0.8738], ["O", 0.0056, 0.5893, 0.7213], ["Al", 0.9377, 0.564, 0.294], ["O", 0.9622, 0.019, 0.5334], ["Al", 0.9145, 0.8257, 0.0084], ["O", 0.4169, 0.3657, 0.7302], ["Mg", 0.6311, 0.1138, 0.3597], ["O", 0.2117, 0.0239, 0.039], ["Mg", 0.3267, 0.8813, 0.6149], ["O", 0.8239, 0.6403, 0.5593], ["Al", 0.9476, 0.485, 0.0657], ["O", 0.2234, 0.5117, 0.1012], ["N", 0.4177, 0.1569, 0.8995], ["N", 0.2187, 0.2806, 0.9676], ["Al", 0.3468, 0.4043, 0.6055], ["Mg", 0.632, 0.6109, 0.2387], ["O", 0.6349, 0.5724, 0.9587], ["Mg", 0.2604, 0.7016, 0.8548], ["Mg", 0.1609, 0.5546, 0.6942], ["Al", 0.3716, 0.2468, 0.3637], ["Mg", 0.6784, 0.176, 0.8371], ["O", 0.2577, 0.1955, 0.7002], ["Al", 0.4164, 0.7438, 0.0038], ["Mg", 0.6728, 0.2591, 0.5487], ["O", 0.9779, 0.8089, 0.6488], ["Mg", 0.5607, 0.7313, 0.777], ["Al", 0.5699, 0.3299, 0.232], ["Mg", 0.4367, 0.1578, 0.716], ["O", 0.5884, 0.233, 0.123], ["O", 0.0575, 0.0147, 0.7667], ["O", 0.816, 0.4255, 0.76], ["O", 0.4434, 0.4354, 0.9784], ["N", 0.3988, 0.5479, 0.5526], ["Al", 0.0725, 0.2679, 0.9106], ["O", 0.6663, 0.3211, 0.9163], ["O", 0.8367, 0.3098, 0.5663], ["O", 0.5562, 0.5573, 0.7525], ["Mg", 0.7263, 0.4155, 0.0409], ["O", 0.1562, 0.6283, 0.5275], ["Al", 0.3093, 0.155, 0.01], ["Mg", 0.8781, 0.2777, 0.7224], ["Al", 0.4467, 0.0461, 0.231], ["Mg", 0.2059, 0.0953, 0.2336], ["Mg", 0.224, 0.0381, 0.7441], ["O", 0.8404, 0.5381, 0.9713], ["Mg", 0.9963, 0.6718, 0.5602], ["O", 0.0816, 0.2176, 0.5232], ["O", 0.2407, 0.5255, 0.8505], ["O", 0.2001, 0.4082, 0.6261], ["O", 0.6105, 0.4597, 0.1543], ["Mg", 0.124, 0.0585, 0.4732], ["O", 0.0143, 0.8868, 0.1045], ["Mg", 0.5161, 0.2805, 0.9776], ["O", 0.6583, 0.063, 0.9652], ["Al", 0.4092, 0.4857, 0.4024], ["Mg", 0.6853, 0.0103, 0.6629], ["O", 0.5361, 0.5627, 0.3734], ["N", 0.599, 0.0011, 0.2145], ["N", 0.0347, 0.4129, 0.9648], ["Mg", 0.9483, 0.735, 0.7904], ["O", 0.3548, 0.1449, 0.153], ["Al", 0.746, 0.7371, 0.6395], ["O", 0.6117, 0.901, 0.791], ["Mg", 0.7171, 0.9137, 0.9201], ["O", 0.2917, 0.5305, 0.3211], ["O", 0.9284, 0.2129, 0.341], ["N", 0.7889, 0.5329, 0.3209], ["O", 0.1806, 0.9635, 0.5976], ["O", 0.0396, 0.1073, 0.1835], ["N", 0.48, 0.6667, 0.1272], ["O", 0.4505, 0.1189, 0.3627], ["O", 0.8637, 0.3704, 0.1329], ["Mg", 0.9417, 0.4924, 0.8386], ["O", 0.43, 0.6907, 0.8717], ["Mg", 0.6623, 0.4579, 0.4092], ["N", 0.8723, 0.9383, 0.3279], ["Al", 0.6631, 0.1011, 0.1076], ["Al", 0.0599, 0.0299, 0.0575], ["Mg", 0.1035, 0.7033, 0.0794], ["O", 0.2246, 0.2469, 0.3171], ["O", 0.643, 0.4443, 0.5694], ["O", 0.765, 0.7065, 0.7932], ["Al", 0.7541, 0.6635, 0.9536], ["O", 0.0408, 0.2809, 0.7604], ["O", 0.6502, 0.765, 0.315], ["O", 0.8828, 0.9202, 0.8911], ["O", 0.987, 0.5964, 0.1553], ["O", 0.7405, 0.0878, 0.4917], ["Mg", 0.3136, 0.2892, 0.8302], ["Al", 0.547, 0.5532, 0.6086], ["Al", 0.8314, 0.963, 0.4754], ["O", 0.3821, 0.9853, 0.7306], ["Mg", 0.3057, 0.6413, 0.1818], ["O", 0.8081, 0.1174, 0.1548], ["Al", 0.9362, 0.0539, 0.8421], ["Al", 0.2981, 0.6732, 0.5504], ["Al", 0.3012, 0.9006, 0.0788], ["N", 0.3566, 0.7958, 0.4633], ["N", 0.3597, 0.9117, 0.2237], ["N", 0.2598, 0.7582, 0.0251], ["Mg", 0.2679, 0.3986, 0.2161], ["Al", 0.1382, 0.2723, 0.6482], ["Mg", 0.0283, 0.8435, 0.2941], ["N", 0.766, 0.7888, 0.0477], ["Mg", 0.671, 0.4627, 0.8227], ["N", 0.6568, 0.2923, 0.3564], ["Mg", 0.9066, 0.1813, 0.5024], ["Mg", 0.7947, 0.6917, 0.3993], ["Mg", 0.076, 0.3049, 0.3778], ["O", 0.0413, 0.4629, 0.3431], ["Al", 0.192, 0.4439, 0.9752], ["Mg", 0.9201, 0.2227, 0.0832], ["O", 0.4268, 0.3586, 0.2708], ["Mg", 0.7425, 0.8824, 0.2205], ["Mg", 0.5194, 0.8362, 0.1853], ["O", 0.2749, 0.7232, 0.6902], ["O", 0.9997, 0.7208, 0.945], ["O", 0.4435, 0.896, 0.0119]]}, "run_times": ["r²SCAN and HSE06 on the channel's crystal in our DFT code (8 atoms): 8 s on 16 vCPUs (Intel Xeon).", "melt, quench and vibrations of the glass with PET-MAD, 6 runs (136 atoms): 2,741 to 2,899 s each on 4 vCPUs (AMD EPYC).", "r²SCAN relaxation of the glass in our DFT code, 6 runs (136 atoms): 230 to 442 s each on 16 vCPUs (Intel Xeon).", "levels of the glass in our DFT code, once with HSE06 and twice with dielectric-dependent PBE0, 6 runs (136 atoms): 457 to 921 s each on 16 vCPUs (Intel Xeon).", "melt and quench of the insulator on the channel with PET-MAD, 10 runs (304 atoms): 1,150 to 2,002 s each on 16 vCPUs (AMD EPYC).", "r²SCAN relaxation of the stack in our DFT code, 10 runs (400 atoms): 253 to 696 s each on 16 vCPUs (Intel Xeon)."]}